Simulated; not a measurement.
{"series": "Scattering at the faces of WSi2 (C11b), flat and bare", "what_changes": "the face", "about": "These values are gathered from the members' own records, and the series may have further members that aren't given here. A pair of members is compared in the methods that have both. The methods disagree on it if two put it in opposite orders, each by more than any stated margin, and it's otherwise too close to tell if one is within that margin. Signs are counted likewise. A percentage is null where the mean size is within the margin. Agreement between methods doesn't show that they're right.", "quantities": [{"quantity": "drift_lost", "methods_and_checks": ["Plane-wave PAW DFT in the DFT code gave the probabilities with which the face reflects each Bloch state at the Fermi level of a half-infinite crystal into each other one. Boltzmann's equation then gave what that costs a current along the face, with the crystal's own band velocities and one mean free path for all states. Nothing is fitted. Each face is flat, and was relaxed in r²SCAN in its smallest repeat. All methods share those structures. Faces and their endings were chosen by their geometry, and not by their energies. drift_lost is 0 for a face that keeps every electron's velocity along it, and 1 for a diffuse one, and it passes 1 where electrons are turned back. One minus it is the specularity that gives a thick film the same resistivity under Fuchs' boundary condition on this crystal's own Fermi surface. That isn't the one that the free-electron formula would fit, nor the share that keeps its wavevector. The added resistivity times the thickness is for one such face on a film that is much thicker than the mean free path, and doesn't depend on that path. Both are means over the current's directions in the face, unless one is named. A point defect's cross-section is the rise in drift_lost over the flat bare face's, times the area for each defect. The atoms are frozen. Left out are roughness on scales beyond the cell, any conduction by surface states or by a covering layer itself, collisions while an electron lingers at the face, and a thin film's own quantised bands. This method missed its lab check. The main method differed from 14 measured rises in resistivity of thin single-crystal films, of 6 elemental metals, by a factor of 1.8 on average (all too low), with a guessed roughness or cover and the other face diffuse. In the one magnet it was over fourfold too low. It differed from 12 measured effects of covering or roughening a face by a factor of 2.0 on average, and on differences between one metal's covers did hardly better than predicting none. Nearly all of those measurements are from one laboratory. No compound has a firm check. Earlier calculations of scattering at faces missed too. For adsorbates in eight small cells, a cutoff of 570 eV, a thicker slab and a denser self-consistent mesh each moved drift_lost by at most 1.5%, four times the summed k-points by at most 3% (but one bare face's by 7%), and a deeper and finer relaxation by at most 6%. Cells 1.5 times as wide moved it by at most 3% for four rough faces and by +13% for an oxidised one, and raised four lone adsorbates' cross-sections by 0 to 23%. A smearing of 0.2 eV can itself change a face's reflections. Quantum wave packets, in tight-binding models fitted to DFT, were run on wide unrelaxed films 4 to 10 nm thick, with a lifetime of 15 fs. Their rise over the bulk's resistivity was the following multiple of this model's for the same finite film: 1.07 to 1.4 for rough Cu(111) and Cu(100), 1.4 to 1.6 for rough Rh(111), 1.6 to 2.4 for rough Mo(100), 0.8 to 0.9 for flat Cu(111), 1.2 to 1.3 for flat Rh(111), and 1.6 to 1.9 for flat Mo(100). On flat Cu(100) they gave a rise of 2 to 4%, where this model gives under 0.5%."], "members": [{"member": "WSi2(001), ending in Si that lies 1.29 Å above the next layer, of W", "r²SCAN": 0.0, "PBEsol": 0.0, "LAK": 0.0, "PBEsol+SOC": 0.027}, {"member": "WSi2(001), ending in Si that lies 1.32 Å above the next layer, of Si", "r²SCAN": 0.005, "PBEsol": 0.007, "LAK": 0.004, "PBEsol+SOC": 0.031}, {"member": "WSi2(101), ending in Si that lies 0.98 Å above the next layer, of Si", "r²SCAN": 0.477, "PBEsol": 0.488, "LAK": 0.464, "PBEsol+SOC": 0.486}, {"member": "WSi2(101), ending in Si that lies 0.99 Å above the next layer, of W", "r²SCAN": 0.482, "PBEsol": 0.496, "LAK": 0.468, "PBEsol+SOC": 0.486}], "agreement": {"margin": 0.02, "all methods": {"on_each_member's_sign": {"agree": 2, "disagree": 0, "too_close_to_tell": 2}, "on_each_pair's_order": {"agree": 4, "disagree": 0, "too_close_to_tell": 2}}, "PBEsol against r²SCAN": {"on_each_member's_sign": {"agree": 2, "disagree": 0, "too_close_to_tell": 2}, "on_each_pair's_order": {"agree": 4, "disagree": 0, "too_close_to_tell": 2}, "mean_difference": 0.00675, "mean_absolute_difference_as_percent_of_the_mean_size": 2.8, "mean_absolute_difference_in_changes_between_members_as_percent_of_their_mean_size": 2.7}, "LAK against r²SCAN": {"on_each_member's_sign": {"agree": 2, "disagree": 0, "too_close_to_tell": 2}, "on_each_pair's_order": {"agree": 4, "disagree": 0, "too_close_to_tell": 2}, "mean_difference": -0.007, "mean_absolute_difference_as_percent_of_the_mean_size": 2.9, "mean_absolute_difference_in_changes_between_members_as_percent_of_their_mean_size": 2.8}, "PBEsol+SOC against r²SCAN": {"on_each_member's_sign": {"agree": 2, "disagree": 0, "too_close_to_tell": 2}, "on_each_pair's_order": {"agree": 4, "disagree": 0, "too_close_to_tell": 2}, "mean_difference": 0.0165, "mean_absolute_difference_as_percent_of_the_mean_size": 6.8, "mean_absolute_difference_in_changes_between_members_as_percent_of_their_mean_size": 4.5}}}, {"quantity": "one face's added resistivity times the film's thickness, in µΩ cm nm", "methods_and_checks": ["Plane-wave PAW DFT in the DFT code gave the probabilities with which the face reflects each Bloch state at the Fermi level of a half-infinite crystal into each other one. Boltzmann's equation then gave what that costs a current along the face, with the crystal's own band velocities and one mean free path for all states. Nothing is fitted. Each face is flat, and was relaxed in r²SCAN in its smallest repeat. All methods share those structures. Faces and their endings were chosen by their geometry, and not by their energies. drift_lost is 0 for a face that keeps every electron's velocity along it, and 1 for a diffuse one, and it passes 1 where electrons are turned back. One minus it is the specularity that gives a thick film the same resistivity under Fuchs' boundary condition on this crystal's own Fermi surface. That isn't the one that the free-electron formula would fit, nor the share that keeps its wavevector. The added resistivity times the thickness is for one such face on a film that is much thicker than the mean free path, and doesn't depend on that path. Both are means over the current's directions in the face, unless one is named. A point defect's cross-section is the rise in drift_lost over the flat bare face's, times the area for each defect. The atoms are frozen. Left out are roughness on scales beyond the cell, any conduction by surface states or by a covering layer itself, collisions while an electron lingers at the face, and a thin film's own quantised bands. This method missed its lab check. The main method differed from 14 measured rises in resistivity of thin single-crystal films, of 6 elemental metals, by a factor of 1.8 on average (all too low), with a guessed roughness or cover and the other face diffuse. In the one magnet it was over fourfold too low. It differed from 12 measured effects of covering or roughening a face by a factor of 2.0 on average, and on differences between one metal's covers did hardly better than predicting none. Nearly all of those measurements are from one laboratory. No compound has a firm check. Earlier calculations of scattering at faces missed too. For adsorbates in eight small cells, a cutoff of 570 eV, a thicker slab and a denser self-consistent mesh each moved drift_lost by at most 1.5%, four times the summed k-points by at most 3% (but one bare face's by 7%), and a deeper and finer relaxation by at most 6%. Cells 1.5 times as wide moved it by at most 3% for four rough faces and by +13% for an oxidised one, and raised four lone adsorbates' cross-sections by 0 to 23%. A smearing of 0.2 eV can itself change a face's reflections. Quantum wave packets, in tight-binding models fitted to DFT, were run on wide unrelaxed films 4 to 10 nm thick, with a lifetime of 15 fs. Their rise over the bulk's resistivity was the following multiple of this model's for the same finite film: 1.07 to 1.4 for rough Cu(111) and Cu(100), 1.4 to 1.6 for rough Rh(111), 1.6 to 2.4 for rough Mo(100), 0.8 to 0.9 for flat Cu(111), 1.2 to 1.3 for flat Rh(111), and 1.6 to 1.9 for flat Mo(100). On flat Cu(100) they gave a rise of 2 to 4%, where this model gives under 0.5%."], "members": [{"member": "WSi2(001), ending in Si that lies 1.29 Å above the next layer, of W", "r²SCAN": 0.02, "PBEsol": 0.02, "LAK": 0.02, "PBEsol+SOC": 1.48}, {"member": "WSi2(001), ending in Si that lies 1.32 Å above the next layer, of Si", "r²SCAN": 0.29, "PBEsol": 0.37, "LAK": 0.23, "PBEsol+SOC": 1.73}, {"member": "WSi2(101), ending in Si that lies 0.98 Å above the next layer, of Si", "r²SCAN": 48.26, "PBEsol": 46.41, "LAK": 48.72, "PBEsol+SOC": 47.93}, {"member": "WSi2(101), ending in Si that lies 0.99 Å above the next layer, of W", "r²SCAN": 48.72, "PBEsol": 47.16, "LAK": 49.12, "PBEsol+SOC": 47.93}], "agreement": {"margin": 0.3, "all methods": {"on_each_member's_sign": {"agree": 2, "disagree": 0, "too_close_to_tell": 2}, "on_each_pair's_order": {"agree": 4, "disagree": 0, "too_close_to_tell": 2}}, "PBEsol against r²SCAN": {"on_each_member's_sign": {"agree": 2, "disagree": 0, "too_close_to_tell": 2}, "on_each_pair's_order": {"agree": 5, "disagree": 0, "too_close_to_tell": 1}, "mean_difference": -0.833, "mean_absolute_difference_as_percent_of_the_mean_size": 3.6, "mean_absolute_difference_in_changes_between_members_as_percent_of_their_mean_size": 3.8}, "LAK against r²SCAN": {"on_each_member's_sign": {"agree": 2, "disagree": 0, "too_close_to_tell": 2}, "on_each_pair's_order": {"agree": 5, "disagree": 0, "too_close_to_tell": 1}, "mean_difference": 0.2, "mean_absolute_difference_as_percent_of_the_mean_size": 0.9, "mean_absolute_difference_in_changes_between_members_as_percent_of_their_mean_size": 1.0}, "PBEsol+SOC against r²SCAN": {"on_each_member's_sign": {"agree": 2, "disagree": 0, "too_close_to_tell": 2}, "on_each_pair's_order": {"agree": 4, "disagree": 0, "too_close_to_tell": 2}, "mean_difference": 0.445, "mean_absolute_difference_as_percent_of_the_mean_size": 4.1, "mean_absolute_difference_in_changes_between_members_as_percent_of_their_mean_size": 4.4}}}]}